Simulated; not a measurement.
{"formula": "Tl2RuCl2F4", "space_group": "P-1", "property": "relaxed structure and formation energy", "method": {"name": "r²SCAN", "program": "our DFT code", "known_error": "On oxides and halides in our tests, it missed measured formation enthalpies by 0.07 eV per atom and volumes by 1% on average. Its competing phases and elements may have used any of our builds. Put on one zero, their energies agreed within 0.13 meV per atom in nine of ten, but about one magnetic run in fifty ended in another state."}, "notes": ["A learned potential took the relaxation's first steps, and DFT finished it. No distortion of lower symmetry was looked for, except any that an order of spins or orbitals brings, so the crystal may be unstable against one.", "The values with spin–orbit coupling rest on a further run, with no atom moved and the spins started along c. All the others leave it out. In our tests on six compounds, our DFT code and VASP differed by 0.01 eV per atom on average in the coupling's effect on the formation energy.", "The hull is built from a list of measured and predicted phases of these elements, in the same method. Most of those were relaxed by a learned potential and then loosely by DFT, which in a few left the potential's cell as it was.", "In our tests the cohesive energies of 22 transition metals missed by 0.4 eV per atom on average, and a compound carries its elements' errors in proportion.", "Without spin–orbit coupling, which lowers free atoms of Tl, Pb, Bi and Po, the cohesive energy is too high.", "A label such as F1 counts that element's sites, in the structure's order.", "The crystal's structure is within 0.1 Å of space group C2/m.", "The formation energy is relative to hcp Tl, hcp Ru, Cl₂ molecules and F₂ molecules.", "Our list of phases has no other structure of this formula, so none was compared.", "Its gap is called direct or indirect in the zone of the magnetic cell, which is 4 times as large as the crystal's primitive cell and folds its bands.", "The magnetic orders were compared without spin–orbit coupling, which is strong on Ru, and can change which is lowest.", "r²SCAN can choose the wrong magnetic order, or give one to a crystal that really has none."], "caution": "Some of these results are doubtful; see the notes after them.", "structure": {"cell": {"a": 6.371, "b": 6.398, "c": 6.6, "alpha": 118.17, "beta": 117.45, "gamma": 91.73}, "sites": [["Tl", "2i", 0.2545, 0.7535, 0.4981], ["Ru", "1a", 0, 0, 0], ["Cl", "2i", 0.2643, 0.2613, 0.9985], ["F", "2i", 0.1131, 0.7331, 0.8467], ["F", "2i", 0.2659, 0.1002, 0.3671]], "relaxed_in": "r²SCAN", "before_relaxation": {"source": "a calculated one from the Alexandria database", "space_group": "I4/mmm", "cell": {"a": 6.671, "c": 8.814}, "sites": [["Tl", "4d", 0, 0.5, 0.25], ["Ru", "2a", 0, 0, 0], ["Cl", "4e", 0, 0, 0.2659], ["F", "8h", 0.2071, 0.2071, 0]]}}, "values": {"formation_energy_eV_per_atom": -1.715, "energy_above_hull_meV_per_atom": 4, "cohesive_energy_eV_per_atom": 3.56, "band_gap_eV": 0.5, "gap_is_direct": false, "least_direct_gap_eV": 0.52, "density_g_per_cm3": 5.46, "volume_Å3_per_atom": 22.18, "magnetic_order": "antiferromagnetic", "kind_of_order_is_decided_in_this_method": true, "net_moment_μB_per_formula_unit": 0.0, "formation_energy_with_spin_orbit_eV_per_atom": -1.672, "band_gap_with_spin_orbit_eV": 0.5, "dimensions_of_bonding": 3, "is_polar": false, "nearest_neighbours_Å": {"Ru–F": 1.89, "Ru–Cl": 2.34, "Tl–F": 2.74}, "neighbours": {"Tl": "4 F (1 at 2.74, 1 at 2.75 and 2 at 2.88 Å) and 4 Cl (1 at 3.34, 1 at 3.35 and 2 at 3.37 Å)", "Ru": "4 F (2 at 1.89 and 2 at 1.96 Å) and 2 Cl at 2.34 Å [RuF₄Cl₂ octahedron]", "Cl": "1 Ru at 2.34 Å and 4 Tl (1 at 3.34, 1 at 3.35 and 2 at 3.37 Å)", "F1": "1 Ru at 1.89 Å and 2 Tl at 2.88 Å", "F2": "1 Ru at 1.96 Å and 2 Tl at 2.74 and 2.75 Å"}, "lowest_mixture_of_other_formulas": [{"formula": "Tl2RuF6", "space_group": "P-3m1", "share_of_atoms": 0.667, "formation_energy_eV_per_atom": -2.069, "structure_is_from": "OQMD"}, {"formula": "Tl2RuCl6", "space_group": "I4/mmm", "share_of_atoms": 0.333, "formation_energy_eV_per_atom": -1.019, "structure_is_from": "Alexandria"}], "energy_above_that_mixture_meV_per_atom": 4}, "notes_on_the_results": {"notes": ["The crystal's relaxation began in space group I4/mmm with 9 atoms in the primitive cell, and didn't keep that symmetry.", "Through its 4 Cl and 4 F, Tl shares edges with 6 Tl and 4 Ru, and corners with 4 Tl. Through its 2 Cl and 4 F, Ru shares edges with 8 Tl.", "Spin–orbit coupling changes the gap by at most a third, and on average narrows the direct gaps by under a third of the least one, so the bands are taken not to be inverted by it. Its band edges weren't searched for again with spin–orbit coupling, so its gap with that may be too wide.", "Without a U, the gap in r²SCAN of a compound with moments on an open d shell can be several times too narrow."]}, "run_times": {"relaxation_and_ground_state": ["The learned potential PET-MAD, first guess at the structure, which DFT may not use (9 atoms): 25 s on 4 vCPUs (AMD EPYC).", "Our DFT code, r²SCAN single point, 11 runs (spin-polarised): from 6 s (9 atoms, 75 k-points, light settings) to 56 s (18 atoms, 64 k-points, light settings) on 4 vCPUs, summing to 4.1 min.", "Our DFT code, r²SCAN relaxation, 2 runs (9 atoms, spin-polarised): 27 s (192 k-points, 8 steps) and 29 s (8×8×8 k-mesh, 2 steps) on 16 vCPUs (AMD EPYC).", "Our DFT code, r²SCAN single point, 5 runs: from 4 s (9 atoms, 5×5×5 k-mesh, light settings) to 29 s (18 atoms, 64 k-points, spin-polarised, light settings) on 4 vCPUs, summing to 67 s.", "Our DFT code, r²SCAN single point, 5 runs (64 k-points, spin-polarised, light settings): from 5 s (18 atoms) to 78 s (36 atoms) on 16 vCPUs, summing to 3.4 min.", "Our DFT code, r²SCAN relaxation, 7 runs (spin-polarised): from 10 s (18 atoms, 108 k-points, 2 steps) to 7.4 min (36 atoms, 32 k-points, 29 steps) on 16 vCPUs, summing to 13 min.", "Our DFT code, r²SCAN single point with band energies, 4 runs (36 atoms, spin-polarised): from 23 s (16 k-points, bands at 15 k-points) to 5.0 min (60 k-points, bands at 113 k-points) on 16 vCPUs, summing to 9.2 min.", "Our DFT code, r²SCAN+SOC single point with band energies (36 atoms, 16 k-points, bands at 15 k-points): 3.7 min on 16 vCPUs (Intel Xeon).", "Together these used 8.5 vCPU-hours."]}}